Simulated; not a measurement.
{"formula": "ZnMoN2", "space_group": "P6_3mc", "property": "lattice thermal conductivity", "of": {"temperature_K": 300}, "method": {"name": "the phonons' Boltzmann equation with three-phonon, four-phonon and isotope scattering but none by electrons, and wave-like tunnelling between branches, on forces from r²SCAN", "program": "The DFT code, phono3py 4.13 and FourPhonon 1.3, with our own scripts for the force constants", "known_error": "In our test of r²SCAN near 300 K on 44 crystals that are bonded in three dimensions, it lay typically 13% above single crystals' measured values and 50% above polycrystals', and one in ten was off by a factor of 2. None of those was a metal or a magnet, or held hydrogen."}, "notes": ["The crystal is taken as perfectly ordered, and any mixing of its elements on one kind of site, as in a solid solution, would usually lower the conductivity, and greatly if their masses differ widely.", "The conductivity is a mean over directions, for the perfect lattice as it is at 0 K, whether or not that survives to this temperature.", "The force constants were fitted to the forces in 108 randomly displaced supercells, without the long-range forces of Born charges, for which the crystal's gap in r²SCAN is too narrow.", "The strongest bonds set the cubic forces' share, which says little of a loosely held atom.", "The carriers' medians are weighted by the heat that each mode carries, and that of the free path needn't be the product of the other two. These medians follow whichever modes still carry the heat, so more scattering can raise them.", "Branches are counted from the lowest at each wavevector.", "The phonons' mesh has 1,445 wavevectors, and a listed mode's share of the heat is that of all its equivalent wavevectors together. The modes nearest Γ also stand for the longer waves that the mesh misses, so their shares, and those of the lowest frequencies, depend on the mesh.", "Tunnelling between branches is in the conductivity, and is left out of the shares of the heat and of the medians.", "The grains' walls are taken to scatter every phonon. The values by axis within one grain have the bulk crystal's tunnelling.", "As calculated, the crystal has no gap, or one of under 0.1 eV. Heat that electrons carry, which is most of a good metal's, is left out, and so is their scattering of phonons.", "The heat capacity and the diffusivity too are the vibrations' alone.", "Wavevectors q are in the reciprocal axes of the conventional cell."], "caution": "Some of these results are doubtful; see the notes after them.", "structure": {"cell": {"a": 2.915, "c": 11.409}, "sites": [["Zn", "2b", "1/3", "2/3", 0], ["Mo", "2b", "1/3", "2/3", 0.2294], ["N", "2b", "1/3", "2/3", 0.6125], ["N", "2b", "1/3", "2/3", 0.8355]], "relaxed_in": "r²SCAN", "starting_structure": "a calculated one from the Materials Project"}, "values": {"conductivity_W_per_m_K": 21, "conductivity_by_axis_W_per_m_K": {"a": 24, "b": 24, "c": 14}, "isotopically_pure_conductivity_W_per_m_K": 22, "conductivity_in_100_nm_grains_W_per_m_K": 14, "conductivity_by_axis_within_one_100_nm_grain_W_per_m_K": {"a": 18, "b": 18, "c": 8.1}, "frequency_below_which_heat_is_carried_in_100_nm_grains_cm-1": {"50%": 165, "90%": 274}, "percent_of_heat_by_the_lowest_three_branches_in_100_nm_grains": 23, "lattice_thermal_diffusivity_mm2_per_s": 7.3, "isochoric_heat_capacity_MJ_per_m3_K": 2.85, "heat_carriers": {"median_free_path_nm": 25, "median_speed_km_per_s": 4.0, "median_lifetime_ps": 5.4, "percent_of_heat_capacity_that_carries_half_the_heat": 3.7}, "frequency_below_which_heat_is_carried_cm-1": {"50%": 148, "90%": 265}, "percent_of_heat_by_frequency_cm-1": {"0 to 50": 14, "50 to 100": 16, "100 to 150": 21, "150 to 200": 22, "200 to 250": 13, "250 to 300": 9, "over 300": 5}, "percent_of_heat_by_branch": {"1": 10, "2": 11, "3": 12, "4": 6, "5": 7, "6": 7, "7 to 24": 47}, "modes_that_carry_the_most_heat": [{"branch": 1, "at": "q = (1/17, 0, 0)", "equivalent_wavevectors": 6, "frequency_cm-1": 25, "speed_km_per_s": 3.4, "lifetime_ps": 120, "percent_of_heat": 2.9}, {"branch": 2, "at": "q = (1/17, 0, 1/5)", "equivalent_wavevectors": 12, "frequency_cm-1": 49, "speed_km_per_s": 4.8, "lifetime_ps": 37, "percent_of_heat": 2.7}, {"branch": 2, "at": "q = (1/17, 0, 0)", "equivalent_wavevectors": 6, "frequency_cm-1": 34, "speed_km_per_s": 4.1, "lifetime_ps": 75, "percent_of_heat": 2.5}, {"branch": 1, "at": "q = (1/17, 0, 1/5)", "equivalent_wavevectors": 12, "frequency_cm-1": 38, "speed_km_per_s": 3.8, "lifetime_ps": 48, "percent_of_heat": 2.1}, {"branch": 4, "at": "q = (1/17, 0, 1/5)", "equivalent_wavevectors": 12, "frequency_cm-1": 67, "speed_km_per_s": 6.4, "lifetime_ps": 15, "percent_of_heat": 1.9}, {"branch": 2, "at": "q = (1/17, 1/17, 1/5)", "equivalent_wavevectors": 12, "frequency_cm-1": 63, "speed_km_per_s": 5.2, "lifetime_ps": 25, "percent_of_heat": 1.7}, {"branch": 5, "at": "q = (0, 0, 1/5)", "equivalent_wavevectors": 2, "frequency_cm-1": 55, "speed_km_per_s": 9.3, "lifetime_ps": 40, "percent_of_heat": 1.7}, {"branch": 3, "at": "q = (2/17, 1/17, 1/5)", "equivalent_wavevectors": 24, "frequency_cm-1": 84, "speed_km_per_s": 4.4, "lifetime_ps": 17, "percent_of_heat": 1.6}], "heat_capacity_weighted_anharmonic_linewidth_percent_of_frequency": 1.2, "cubic_forces_at_classical_thermal_displacements_percent_of_harmonic": 11, "four_phonon_percent_of_heat_carrying_phonons_scattering": 8, "tunnelling_percent_of_conductivity": 1}, "ground_state": {"method": "r²SCAN", "program": "dft", "energy_above_hull_meV_per_atom": 8, "magnetic_order": "none"}, "notes_on_the_results": {"notes": ["The conductivity would be 10% higher without four-phonon scattering, and 8% lower in the relaxation-time approximation.", "Our own correction for the longest sound waves, which phono3py's mesh samples poorly, gives 7% of the conductivity.", "By the fitted force constants, the lowest optical mode at Γ is 56 cm⁻¹, moving the atoms mostly perpendicular to c, with 60% of its kinetic energy on Zn and 30% on Mo; and the lowest mode of the waves that double the cell, at A, is 40 cm⁻¹, moving the atoms mostly perpendicular to c, with 45% of its kinetic energy on Zn, 43% on Mo and 12% on N. Under 40 cm⁻¹ the fit can be off by tens of cm⁻¹, and can hide a weak instability.", "A separate calculation of its harmonic spectrum, by frozen waves, found no imaginary mode at its own wavevectors.", "The remaining notes are on the crystal's structure and ground state.", "In r²SCAN, a gap as narrow as this crystal's is often half the real one, or less."]}, "run_times": {"this_property": ["Drawing of randomly displaced supercells: 1 s on 4 vCPUs (AMD EPYC).", "r²SCAN single point, 112 runs: from 8 s (24 atoms, 75 k-points) to 47 s (40 atoms, 105 k-points) on 16 vCPUs (AMD EPYC), summing to 38 min.", "phono3py and FourPhonon, phonon Boltzmann transport with three-phonon scattering and randomly sampled four-phonon processes, after a fit of force constants to given forces (8 atoms, 1,445 three-phonon q-points): 5.7 min on 16 vCPUs (AMD EPYC).", "Together these used 12 vCPU-hours."]}}